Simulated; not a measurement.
{"formula": "C8H8CdN6S2", "space_group": "P2_1/c", "property": "vacancy", "of": {"defect": "S vacancy", "charge": 0}, "method": {"name": "r²SCAN+rVV10 supercell, relaxed in a fixed cell", "program": "dft", "known_error": "In 25 pure metals the vacancy's energy was 0.3 eV from the measured one on average and up to 1.1 eV off, and five vacancies other than O's in compounds with a gap were 0.2 to 1.1 eV too low; no alloy or metallic compound was checked, and of magnetic compounds only two oxides, whose O vacancies were 0.3 and 0.9 eV too high."}, "notes": ["It is in a supercell of 100 atoms that repeats every 9.5 Å.", "In the compound the chemical potential of S is at most its element's, and wherever it is lower, the vacancy costs less by as much.", "Only the neutral defect was calculated, though in a crystal with a gap a charged one may cost less.", "The remaining notes are on the crystal's structure and ground state.", "The gap in r²SCAN+rVV10 is typically 20 to 30% too narrow, by our tests."], "structure": {"cell": {"a": 7.689, "b": 5.641, "c": 14.198, "beta": 107.77}, "sites": [["Cd", "2a", 0, 0, 0], ["C", "4e", 0.0833, -0.0015, 0.3972], ["C", "4e", 0.3555, 0.6881, 0.134], ["C", "4e", 0.4365, 0.0322, 0.0945], ["C", "4e", 0.4585, 0.199, 0.3282], ["N", "4e", 0.1196, 0.1746, 0.4429], ["N", "4e", 0.2915, 0.6031, 0.5857], ["N", "4e", 0.4108, 0.082, 0.854], ["H", "4e", 0.2647, 0.5455, 0.1378], ["H", "4e", 0.2821, 0.0166, 0.8393], ["H", "4e", 0.3583, 0.0744, 0.2863], ["H", "4e", 0.4342, 0.2085, 0.0647], ["S", "4e", 0.0294, 0.7448, 0.8323]], "relaxed_in": "r²SCAN+rVV10", "starting_structure": "a measured one from the Crystallography Open Database"}, "values": {"formation_energy_with_its_atom_put_in_its_element_eV": 1.3, "the_same_with_no_atom_moved_eV": 1.65, "element_as": "orthorhombic S₈ (space group Fddd)", "change_of_net_moment_muB": 0.0}, "ground_state": {"method": "r²SCAN+rVV10", "program": "dft", "energy_above_hull_meV_per_atom": 196, "magnetic_order": "none"}, "notes_on_the_results": {"notes": ["Relaxing moves the nearest atom, C, by 0.21 Å inwards. That counts only the distance from the site, and the whole move is up to 0.67 Å. The distances that shorten by 0.4 Å or more, to under 3.6 Å, are 1 C–Cd from 3.32 to 2.39 Å and 1 Cd–N from 4.05 to 3.43 Å.", "The crystal's gap in r²SCAN+rVV10 is 4.58 eV, and the vacancy leaves no level deep in it, and no free electrons or holes. Its filled levels lie in the valence band or near it, so any electrons that it frees lie that low, which doesn't rule out a deep donor.", "A learned potential (PET-OMat) gave DFT its first guess. It also pushed the atoms around this vacancy to look for other minima, and the lowest that it reached in that way led DFT to the same energy as another starting structure. From the undistorted crystal, DFT reached the same energy.", "The remaining notes are on the crystal's structure and ground state.", "Its volume ends 6% smaller than in the measured structure from which it began. The calculation leaves out thermal and zero-point expansion."]}, "run_times": {"this_property": ["The learned potential PET-OMat, relaxations of a supercell with a vacancy (99 atoms, 1 defect position): 5.2 min on 16 vCPUs (AMD EPYC).", "r²SCAN+rVV10 relaxation in a fixed cell, 4 runs (9 k-points): from 31 s (100 atoms, 6 steps) to 53 s (99 atoms, 12 steps) on 16 vCPUs (AMD EPYC), summing to 3.0 min.", "r²SCAN+rVV10 single point, 10 runs: from 8 s (50 atoms, 18 k-points) to 29 s (99 atoms, 9 k-points, spin-polarised) on 16 vCPUs, summing to 3.7 min.", "Together these used 3.2 vCPU-hours.", "Its runs, timed or not, include those on the perfect crystal, but not any shared ones behind its element's energy."]}}